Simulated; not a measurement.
{"subject": "InGaZnO₄ with Sb on 6.25% of the In sites (7.7×10²⁰ cm⁻³)", "series": ["Dopants on 6.25% of the In sites of InGaZnO₄ (7.7×10²⁰ cm⁻³)", "Sb on In in InGaZnO₄"], "host": {"name": "InGaZnO₄", "space_group": "R3m", "conventional_vectors_ang": {"a": [-1.655, 2.867, 0.0], "b": [3.311, 0.0, 0.0], "c": [0.0, 0.0, -25.765]}, "about": "Its lattice was relaxed beforehand in our DFT code, with r²SCAN. It's a crystal with its Ga and Zn in separate layers. Real IGZO has those mixed, and in transistors is mostly amorphous.", "conduction_edge_at": "Γ", "valence_edge_at": "0.33 of the way from Γ to Z"}, "cell": {"about": "One neutral dopant in a periodic cell with the undoped lattice, so the dopants form an ordered array, all of them substitutional, with no pairs, clusters or compensating defects. It doesn't show whether so much can be dissolved, or how much of it would be active in a real sample. In particular, one neutral dopant can't form a negative DX centre by taking another's electron.", "formula": "Zn16In15Ga16O64Sb", "nearest_dopants_apart_ang": 11.5, "vectors_ang": [[-6.621, 3.823, 8.588], [6.621, 3.823, 8.588], [0.0, 7.646, -8.588]]}, "structure": {"method": "r²SCAN in VASP 6.6.1 (our patched build), on a k-mesh of 3×3×3, through Γ, with our own optimiser. PBEsol first relaxed 6 starts with no symmetry in a cell of 63 atoms: the dopant on its site, with its neighbours moved out or in, with a bond broken in either of two ways, and shaken. r²SCAN then relaxed the lowest few there, each with the symmetry that it nearly had, and the best once more with no symmetry and a bond stretched. That search was repeated in a cell of 28 atoms, where free electrons cost more, and its best form, if new, was tried too. The lowest, and up to five others that might be lower at this concentration, were then relaxed in this cell. A form with less symmetry is taken only if it's lower by about 0.03 eV. In r²SCAN, a dopant whose valence differs from the replaced atom's began with a moment, and unless one is given lost it, or was lower without it. A hybrid's own relaxation, which wasn't run, might trap a carrier that this leaves free.", "known_error": "The search can miss a lower form for a dopant with two or more spare electrons. ", "site": "In site, beside 6 O", "point_group": "3m", "keeps_the_site's_symmetry": true, "dopant's_move_ang": 0.14, "bonds_ang": ["O 2.203", "O 2.203", "O 2.203", "O 2.299", "O 2.299", "O 2.299"], "the_replaced_atom's_bonds_ang": ["O 2.185", "O 2.185", "O 2.185", "O 2.191", "O 2.191", "O 2.191"], "atoms_near_the_dopant_ang": ["Sb 0.000 0.000 0.000", "O 1.612 -0.931 -1.178", "O 0.000 1.862 -1.178", "O -1.612 -0.931 -1.178", "O 1.809 1.045 0.961", "O 0.000 -2.089 0.961", "O -1.809 1.044 0.961", "O 0.000 0.000 -3.191", "In 1.679 2.893 -0.145", "In -1.666 -2.900 -0.145", "In -1.679 2.893 -0.145", "In -3.345 0.008 -0.145", "In 1.666 -2.900 -0.145", "In 3.345 0.008 -0.145", "O 0.000 0.000 3.433", "Zn 1.676 0.968 2.920", "Zn 0.000 -1.935 2.920", "Zn -1.676 0.968 2.920", "Ga 1.651 -0.953 -3.166", "Ga 0.000 1.907 -3.167", "Ga -1.651 -0.953 -3.166", "O 3.306 -1.909 0.909", "O 0.000 3.818 0.909", "O -3.306 -1.909 0.909", "O 3.327 1.921 -1.220", "O 0.000 -3.842 -1.220", "O -3.327 1.921 -1.220"]}, "lattice_strain": {"method": "r²SCAN in VASP 6.6.1 (our patched build): the doped cell's stress, less the undoped cell's and corrected for the plane waves' cutoff and the forces left on its atoms, over the host's stiffness. This is the strain that would free the cell, to first order, averaged over the dopant's orientations. It includes the free carriers' own effect. The bands below are at the undoped lattice, and the gap's further change is the undoped host's under this strain, in r²SCAN.", "known_error": "Against measured lattices, for 17 dopants in Si, Ge, diamond, GaAs, GaSb and two oxides, the median error in the strain over the dopants' density was 0.25 Å³, or 9%, with every sign right, which passed our check. In those oxides, Nb's in SrTiO₃ was 1% too large, and Sn's in In₂O₃ 37% too small. It has no layered host.", "mean_linear_strain_percent": 0.139, "by_axis_percent": {"across c": 0.203, "along c": 0.01}, "linear_strain_over_the_dopants'_density_ang3": 1.81, "gap's_further_change_eV": -0.013}, "bands": {"method": "Each method is a self-consistent run in VASP 6.6.1 (our patched build) on the structure above, with a Gaussian smearing of 0.08 eV and no spin–orbit coupling. Our own script unfolds its orbitals by projecting them on the host's Bloch states. A doped cell's band edge is where most of the weight of the host's edge state has gone, so the dopant's own states may lie in the gap beyond it. Where the dopant splits degenerate states, an edge or valley is the mean of those that fold onto one k-point of the cell. Changes are from the same cell with no dopant, and an edge's own shift is against the mean potential at the cores of the host's atoms beyond the dopant's neighbours. A share on an atom is that of the weight within all the atoms' spheres. Carriers count as free where over half of their orbital (or 35%, if that gives a whole number of them) lies on the host's few states nearest the edge, or nearly all on its nearest dozen, and the edge itself holds some. Two filled orbitals that share one such state evenly count as one. The plane waves reach 430 eV, with the PAW files Ga_d_GW, In_d_GW, O_GW, Sb_GW and Zn_GW. Levels are from the doped cell's valence edge, and their ranges are over the k-points that were run. The dopant's own are the states with over a quarter of their weight on it, within the energies that were looked at. For these levels, an edge that isn't well defined is taken as the undoped cell's, aligned by the potential at the cores, or, in a cell with no free carriers or partly filled band, as its lowest empty level, if that is higher.", "known_error": "Which of a dopant's carriers are bound, and its own levels, weren't checked against measurements, and one dopant in a cell can't be a mixture of charge states. Mo on 6.25% of In₂O₃'s In sites has no free electrons here in HSE06, though measured Mo-doped films have 2 to 5×10²⁰ cm⁻³. In our tests on F in ZnO and Al in Si, a cutoff of 620 eV with finer grids moved the meta-GGAs' change of gap, Fermi level and mass by at most 1%. For Al in 54 atoms of Si, a finer k-mesh moved HSE06's by 3%, 1% and under 1%. The array's shape matters. For 147 dopants in two shapes of cell, scaled to one concentration, r²SCAN's change of gap differed by a median of 0.012 eV (28% of it), and for one in ten by over 0.04 eV, or more than its own size. ", "r²SCAN, a meta-GGA": {"k_mesh": "3×3×3, through Γ", "spin": "It was run without spin.", "outcome": "It gives no free carriers.", "undoped_gap_eV": 1.746, "conduction_edge": {"note": "It isn't well defined, since the dopant spreads its weight over levels that lie well apart.", "split_between": [{"shift_eV": -0.569, "weight_percent": 55}, {"shift_eV": 0.558, "weight_percent": 44}]}, "valence_edge": {"shift_eV": -0.005, "weight_kept_percent": 99, "on_the_dopant_percent": 0.0}, "gap_between_the_cell's_filled_and_empty_bands_at_the_k_points_run_eV": 0.756, "conduction_band_at_the_level_that_one_electron_for_each_dopant_would_reach": {"slope_over_the_undoped_band's": 0.98, "with_only_the_seven_nearest_put_down_to_the_array": 0.95, "with_the_array's_own_slowing": 0.8, "weight_kept_percent": 79, "on_the_dopant_percent": 3.8, "mostly_in_its_shell": "s", "on_the_replaced_atom_when_undoped_percent": 1.8}, "impurity_bands_in_the_gap": [{"mean_eV": 1.49, "range_eV": [1.18, 1.55], "filled_percent": 100, "on_the_dopant_percent": 29, "on_its_neighbours_percent": 50, "can_hold_electrons": 2}], "dopant's_own_levels": [{"shell": "s", "lies": "in the gap", "mean_eV": 1.51, "range_eV": [1.44, 1.55], "filled_percent": 100, "on_the_dopant_percent": 30}], "energies_looked_at_eV": [-1.2, 5.8]}, "TASK, a meta-GGA made for band gaps": {"k_mesh": "3×3×3, through Γ", "spin": "It was run without spin.", "outcome": "It gives no free carriers.", "undoped_gap_eV": 2.672, "conduction_edge": {"note": "It isn't well defined, since the dopant spreads its weight over levels that lie well apart.", "split_between": [{"shift_eV": -1.071, "weight_percent": 30}, {"shift_eV": 0.355, "weight_percent": 69}]}, "valence_edge": {"shift_eV": -0.007, "weight_kept_percent": 100, "on_the_dopant_percent": 0.0}, "gap_between_the_cell's_filled_and_empty_bands_at_the_k_points_run_eV": 1.241, "conduction_band_at_the_level_that_one_electron_for_each_dopant_would_reach": {"slope_over_the_undoped_band's": 0.99, "with_only_the_seven_nearest_put_down_to_the_array": 0.97, "with_the_array's_own_slowing": 0.87, "weight_kept_percent": 85, "on_the_dopant_percent": 2.3, "mostly_in_its_shell": "s", "on_the_replaced_atom_when_undoped_percent": 1.7}, "impurity_bands_in_the_gap": [{"mean_eV": 1.76, "range_eV": [1.61, 1.79], "filled_percent": 100, "on_the_dopant_percent": 32, "on_its_neighbours_percent": 54, "can_hold_electrons": 2}], "dopant's_own_levels": [{"shell": "s", "lies": "in the gap", "mean_eV": 1.76, "range_eV": [1.61, 1.79], "filled_percent": 100, "on_the_dopant_percent": 32}], "energies_looked_at_eV": [-1.1, 6.5]}, "LAK, a meta-GGA made for gaps and bonding": {"k_mesh": "3×3×3, through Γ", "spin": "It was run without spin.", "outcome": "It gives no free carriers.", "undoped_gap_eV": 1.978, "conduction_edge": {"note": "It isn't well defined, since the dopant spreads its weight over levels that lie well apart.", "split_between": [{"shift_eV": -0.644, "weight_percent": 50}, {"shift_eV": 0.516, "weight_percent": 49}]}, "valence_edge": {"shift_eV": -0.006, "weight_kept_percent": 99, "on_the_dopant_percent": 0.0}, "gap_between_the_cell's_filled_and_empty_bands_at_the_k_points_run_eV": 0.837, "conduction_band_at_the_level_that_one_electron_for_each_dopant_would_reach": {"slope_over_the_undoped_band's": 0.98, "with_only_the_seven_nearest_put_down_to_the_array": 0.96, "with_the_array's_own_slowing": 0.81, "weight_kept_percent": 80, "on_the_dopant_percent": 3.7, "mostly_in_its_shell": "s", "on_the_replaced_atom_when_undoped_percent": 1.8}, "impurity_bands_in_the_gap": [{"mean_eV": 1.61, "range_eV": [1.34, 1.66], "filled_percent": 100, "on_the_dopant_percent": 31, "on_its_neighbours_percent": 50, "can_hold_electrons": 2}], "dopant's_own_levels": [{"shell": "s", "lies": "in the gap", "mean_eV": 1.62, "range_eV": [1.56, 1.66], "filled_percent": 100, "on_the_dopant_percent": 32}], "energies_looked_at_eV": [-1.2, 6.0]}, "no_result": {"HSE06": "It wasn't run in this cell."}, "agreement": "The methods agree on the number of free carriers."}, "run_times": ["PBEsol relaxation of a doped cell in VASP, 12 runs (28 to 63 atoms): 66 to 544 s each on 8 vCPUs (AMD EPYC).", "r²SCAN relaxation of a doped cell in VASP, 13 runs (63 to 112 atoms): 1,319 to 7,536 s each on 32 vCPUs (AMD EPYC, Intel Xeon).", "r²SCAN relaxation of a doped cell in VASP, 4 runs (28 atoms): 631 to 2,141 s each on 16 vCPUs (AMD EPYC, Intel Xeon).", "r²SCAN bands of the doped cell in VASP (112 atoms): 1,576 s on 32 vCPUs (AMD EPYC).", "r²SCAN bands of the undoped cell in VASP (112 atoms): 1,329 s on 32 vCPUs (Intel Xeon).", "TASK bands of the doped cell in VASP (112 atoms): 2,879 s on 32 vCPUs (AMD EPYC).", "TASK bands of the undoped cell in VASP (112 atoms): 3,031 s on 32 vCPUs (AMD EPYC).", "LAK bands of the doped cell in VASP (112 atoms): 2,455 s on 32 vCPUs (AMD EPYC).", "LAK bands of the undoped cell in VASP (112 atoms): 1,080 s on 32 vCPUs (Intel Xeon).", "r²SCAN stress of the doped cell in VASP (112 atoms): 2,072 s on 32 vCPUs (AMD EPYC).", "r²SCAN stress of the undoped cell in VASP (112 atoms): 1,818 s on 32 vCPUs (AMD EPYC)."]}